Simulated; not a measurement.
{"formula": "Y2MgRu", "space_group": "Pnma", "property": "plasma frequency and Fermi velocity", "method": {"name": "r²SCAN", "program": "The DFT code and BoltzTraP2 26.3.1", "known_error": "In our tests on 28 metals, its plasma frequencies missed the measured ones by 13% in the median and were mostly too high, most of all in the magnets Fe and FeSn, at 1.7 and 2.6 times the measured."}, "notes": ["BoltzTraP2 interpolated the bands from 4225 irreducible k-points. The sums over the Fermi surface are at 300 K, without spin–orbit coupling. The plasma frequency is Drude's, unscreened. All electrons are taken to have one mean free path λ, which isn't calculated. Correlations that make electrons heavier are left out."], "values": {"plasma_frequency_eV": 2.23, "rms_fermi_velocity_1e5_m_per_s": 2.96, "resistivity_times_mean_free_path_1e-16_ohm_m2": 31.1, "lowest_plasma_frequency_eV": 1.99, "highest_plasma_frequency_eV": 2.36, "resistivity_times_mean_free_path_along_best_axis_1e-16_ohm_m2": 27.5, "resistivity_times_mean_free_path_along_worst_axis_1e-16_ohm_m2": 38.7}, "structure": {"cell": {"a": 7.536, "b": 7.255, "c": 7.462}, "sites": [["Y", "8d", 0.1629, 0.0036, 0.1607], ["Mg", "4c", 0.0093, 0.25, 0.4816], ["Ru", "4c", 0.3623, 0.25, 0.3638]], "relaxed_in": "r²SCAN", "starting_structure": "a calculated one from the Open Quantum Materials Database"}, "ground_state": {"method": "r²SCAN", "program": "dft", "energy_above_hull_meV_per_atom": 71, "magnetic_order": "none"}, "notes_on_the_results": {"notes": ["The plasma frequency is 2.36 eV along c, 2.33 along a and 1.99 along b, with a root mean square of 2.23. On their own k-mesh, these sums have 0.55 states per eV and atom at the Fermi level.", "The resistivity times λ is 27.5 × 10⁻¹⁶ Ω m² along c, 29.3 along a and 38.7 along b, with a harmonic mean of 31.1.", "The remaining notes are on the crystal's structure and ground state.", "The crystal lies 71 meV per atom above another structure of this formula, one built by analogy with a form of Sc₂MgRu, in space group P4/mmm."]}, "run_times": {"this_property": ["r²SCAN single point with band energies, 15 runs (16 atoms, 108 k-points): from 23 s (bands at 45 k-points) to 3.1 min (bands at 1,056 k-points) on 16 vCPUs (Intel Xeon), summing to 18 min.", "BoltzTraP2, band interpolation and Boltzmann transport, 5 runs (16 atoms, 8 bands): from 3 s (45 irreducible k-points) to 19 s (1,539 irreducible k-points) on 4 vCPUs (AMD EPYC), summing to 36 s.", "BoltzTraP2, band interpolation and Boltzmann transport (16 atoms, 8 bands, 4,225 irreducible k-points): 60 s on 32 vCPUs (AMD EPYC).", "Together these used 5.5 vCPU-hours."]}}